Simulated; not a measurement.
{"formula": "DyCu3Fe4O12", "space_group": "Im-3", "property": "band gap and magnetic moments under pressure", "method": {"name": "r²SCAN+U (U = 2.5 eV on Fe), from cells of slightly less and more volume with the shape and atoms relaxed, at 0 K", "program": "our DFT code", "known_error": "In our tests of r²SCAN on nine mostly stiff crystals without moments, the gap's dE/d ln V was on average 1.0 eV from the measured one and its dE/dP 7 meV per GPa, though a soft crystal's error per GPa can be many times that, and those tests say nothing of a magnet's slopes; none of those tests used our PAW files with 4f in the core."}, "notes": ["With 4f held in the core, the band edges are those of the other electrons, and the real crystal may have a 4f level between them.", "The remaining notes are on the crystal's structure and ground state.", "The measured crystal that matches it was made under high pressure, and may be only metastable at normal pressure.", "Dy is calculated as trivalent, with its 4f electrons held in the core, so their moment and levels are left out. Its PAW file is pslibrary's, regenerated with an added f projector that was set by agreement with VASP.", "r²SCAN binds monovalent Cu in oxides too weakly against divalent Cu and the metal, by about 0.1 eV for each Cu atom in our test against measurement. So it makes Cu₂O unstable against CuO and Cu, though the real one is stable.", "In our tests on oxides, the gap in r²SCAN with a U missed measured ones by 0.5 eV on average, and was about as often too wide as too narrow.", "r²SCAN+U can choose the wrong magnetic order, or give one to a crystal that really has none."], "values": {"gap_slope_with_pressure_meV_per_GPa": -7.2, "gap_slope_with_log_volume_eV": 1.54, "least_direct_gap_slope_with_log_volume_eV": 1.69, "log_moment_slope_with_log_volume": 0.14, "hydrostatic_bulk_modulus_GPa": 212}, "structure": {"cell": {"a": 7.361}, "sites": [["Dy", "2a", 0, 0, 0], ["Cu", "6b", 0, 0.5, 0.5], ["Fe", "8c", 0.25, 0.25, 0.25], ["O", "24g", 0, 0.1646, 0.3082]], "relaxed_in": "r²SCAN+U (U = 2.5 eV on Fe)", "starting_structure": "a measured one from the Crystallography Open Database"}, "ground_state": {"method": "r²SCAN+U", "program": "our DFT code", "energy_above_hull_meV_per_atom": 24, "band_gap_eV": 0.97, "magnetic_order_without_4f_moments": "antiferromagnetic"}, "notes_on_the_results": {"notes": ["With 2% less and more volume (steps of 0.02 in ln V), and the shape and atoms relaxed, in the same magnetic order, the pressure changes by +4.43 and −4.06 GPa, which is a bulk modulus of 212 GPa.", "The r²SCAN+U gap changes by −35 meV when squeezed and by +27 meV when stretched, so dE/d ln V is 1.54 eV and dE/dP is −7.2 meV per GPa.", "The least direct gap changes by −36 meV when squeezed and by +32 meV when stretched, so its dE/d ln V is 1.69 eV and its dE/dP is −8.0 meV per GPa.", "The integral of the spin density's size, which is 0.88 μB per atom, changes by −0.29% when squeezed and by +0.26% when stretched, so d ln m/d ln V is 0.14."]}, "run_times": {"this_property": ["Our DFT code, r²SCAN+U relaxation in a fixed cell, 3 runs (40 atoms, 5×5×5 k-mesh, spin-polarised): from 26 s (1 step) to 49 s (3 steps) on 16 vCPUs (AMD EPYC), summing to 1.9 min.", "Our DFT code, r²SCAN+U single point with band energies, 3 runs (40 atoms, 5×5×5 k-mesh, bands at 20 k-points, spin-polarised): 30 to 46 s each on 16 vCPUs (AMD EPYC), summing to 1.9 min.", "Together these used 61 vCPU-minutes."]}}